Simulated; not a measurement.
{"about": "The threshold displacement energy is the least kinetic energy that one atom of a crystal has to be given for a defect to be left behind. It decides which ions and electrons damage the crystal in plasma etching, ion implantation and electron microscopy, and it depends strongly on the direction of the kick.", "case": "B, bonded to 3 N, in BN (hexagonal BN structure), kicked in one direction (random direction 1, along [−1 0.31 0.69 0.57], 47° from pointing at a bonded neighbour)", "series": ["Displacing B, bonded to 3 N, in BN (hexagonal BN structure), as the kick's direction (indexed in hexagonal axes) changes", "Displacing an atom A, bonded to 3 X, in crystals AX of the hexagonal BN structure, with the kick's direction fixed (random direction 1, along [−1 0.31 0.69 0.57], 47° from pointing at a bonded neighbour), as the crystal changes"], "method": "Born–Oppenheimer molecular dynamics in r²SCAN, in VASP (plane waves to 400 eV, the PAW files B_GW, N_GW_new, the Γ point alone, no spin, and Gaussian smearing of 0.1 eV), in a cell of 192 atoms at the lattice constants of r²SCAN+rVV10. One atom of the relaxed crystal is given the kick, and our own velocity Verlet integrator moves the atoms on VASP's forces. Friction on the half of the atoms that lie farthest from the kick stands in for the rest of the crystal. A trajectory ends once every atom is back on a site of its own element, though not necessarily its first one, or once the damage has stopped changing. What is left is then relaxed, and counts as damage if an atom is still out of place and the cell lies over 0.5 eV above the perfect one. The kick is raised in strides of 20%, or more while no atom gets far, and the first stride that leaves damage is halved. Where an atom first went over 1.8 bonds and came back, at under two thirds of the threshold, the kicks 9.5% on either side are tried too. This is the bulk crystal, in which the next layer stops an atom that would leave a monolayer.", "limits": "The nuclei are classical and start at rest, with no thermal or zero-point motion, which would blur the threshold. The electrons stay in their lowest state without spin, so excited states and doping play no part. The cell as a whole is neutral, though a vacancy and an interstitial in it can take opposite charges. Damage counts as lasting if it's still there at the end, however small the barrier to its healing, so much of it may not survive at room temperature. A stronger kick doesn't always leave more damage, and a narrow window of damage can be missed between the kicks that were tried, or below them.", "tests_of_the_method": "The cell's size, the friction and the rules for ending a trajectory were tested without DFT, on 180 thresholds in eight classical models of Si, diamond, SiC, GaN, CdTe, quartz and MgO, against longer runs in cells of about 4,000 atoms with no friction, and with the damage relaxed in both. Of the thresholds for any damage, 60% were the same and 86% within 20%, but 8% differed by over a factor of 1.5, and those for a vacancy and an interstitial did about as well. In the same models a search in steps of 9.5% found a lower window of damage in a tenth of the cases, a median 30% lower. The PAW files' errors at short range are from two free atoms' energy in r²SCAN, in VASP at 400 eV, less that with all electrons, in PySCF. Of 24 relaxed vacancy–interstitial pairs that were drawn at random (in Al2O3, AlN, GaAs, Ge, MgO, Si3N4, SiC, SiGe, SiO2), and run for 0.5 ps at about 250 K, 24 lasted. ", "lab_check": "In crystals of this sort these thresholds haven't been checked against measurements. In oxides, the same method's least thresholds for O came out 60% and 72% under two measured ones.", "crystal_in_r²SCAN": {"name": "BN (hexagonal BN structure)", "axes_in_which_directions_are_indexed_Å": {"a": [2.498, 0.0, 0.0], "b": [-1.249, 2.164, 0.0], "c": [0.0, 0.0, 6.498]}, "volume_per_atom_Å³": 8.78, "masses_Da": {"B": 10.81, "N": 14.01}, "shortest_distance_between_the_supercell's_images_Å": 13.0, "the_struck_atom's_bonds_Å": {"N": [1.44, 1.44, 1.44]}, "note": "The cell, and so its axes and volume, are r²SCAN+rVV10's.", "the_struck_atom's_Bader_charge": 2.22, "mean_Bader_charges": {"B": 2.21, "N": -2.22}}, "direction": {"name": "random direction 1, along [−1 0.31 0.69 0.57], 47° from pointing at a bonded neighbour", "unit_vector": [-0.704, -0.154, 0.694], "atoms_near_its_line": [{"element": "N", "ahead_Å": 0.99, "aside_Å": 1.05}, {"element": "N", "ahead_Å": 4.01, "aside_Å": 0.84}]}, "threshold_displacement_energy_in_r²SCAN": {"for_any_lasting_damage": {"eV": 41.0, "between_eV": [39.1, 42.8]}, "for_a_vacancy_and_an_interstitial": {"eV": 41.0, "between_eV": [39.1, 42.8]}, "about": "Each is the middle of the two kicks that it lies between. The second needs an empty site: one that is left over when as many sites as possible are each given an atom of their own, within 0.8 of their shortest bond, or 0.65 for an atom of another element that has a nearer site. The second is usually sought up to three times the first, or 153 eV. The first also counts switched bonds and swapped atoms, if they cost over 0.5 eV. Either counts damage among any of the crystal's elements, and not only the struck one."}, "kicks_tried_in_r²SCAN": [{"kick_eV": 11.9, "outcome": "no damage: the crystal healed", "farthest_move_of_the_struck_atom_Å": 1.3, "most_kinetic_energy_of_another_atom_eV": 1.4, "fs": 100, "steps": 57, "drift_in_energy_as_percent_of_the_kick": 1.3}, {"kick_eV": 14.3, "outcome": "no damage: the crystal healed", "farthest_move_of_the_struck_atom_Å": 1.54, "most_kinetic_energy_of_another_atom_eV": 1.6, "fs": 124, "steps": 67, "drift_in_energy_as_percent_of_the_kick": 0.8}, {"kick_eV": 17.2, "outcome": "no damage: the crystal healed", "farthest_move_of_the_struck_atom_Å": 1.9, "most_kinetic_energy_of_another_atom_eV": 1.7, "fs": 120, "steps": 76, "drift_in_energy_as_percent_of_the_kick": 0.7}, {"kick_eV": 20.6, "outcome": "no damage: the crystal healed", "farthest_move_of_the_struck_atom_Å": 2.4, "most_kinetic_energy_of_another_atom_eV": 2.6, "fs": 105, "steps": 77, "drift_in_energy_as_percent_of_the_kick": 1.1}, {"kick_eV": 22.6, "outcome": "no damage: the crystal healed", "farthest_move_of_the_struck_atom_Å": 2.71, "most_kinetic_energy_of_another_atom_eV": 1.7, "fs": 142, "steps": 92, "drift_in_energy_as_percent_of_the_kick": -0.3}, {"kick_eV": 24.8, "outcome": "no damage: the crystal healed", "farthest_move_of_the_struck_atom_Å": 2.89, "most_kinetic_energy_of_another_atom_eV": 1.7, "fs": 141, "steps": 103, "drift_in_energy_as_percent_of_the_kick": 0.8}, {"kick_eV": 27.1, "outcome": "no damage: the crystal healed", "farthest_move_of_the_struck_atom_Å": 2.99, "most_kinetic_energy_of_another_atom_eV": 2.6, "fs": 119, "steps": 96, "drift_in_energy_as_percent_of_the_kick": -0.1}, {"kick_eV": 29.7, "outcome": "no damage: the crystal healed", "farthest_move_of_the_struck_atom_Å": 3.06, "most_kinetic_energy_of_another_atom_eV": 3.4, "fs": 106, "steps": 89, "drift_in_energy_as_percent_of_the_kick": 0.0}, {"kick_eV": 35.7, "outcome": "no damage: the crystal healed", "farthest_move_of_the_struck_atom_Å": 3.19, "most_kinetic_energy_of_another_atom_eV": 8.2, "fs": 148, "steps": 107, "drift_in_energy_as_percent_of_the_kick": -0.3}, {"kick_eV": 39.1, "outcome": "no damage: the crystal healed", "farthest_move_of_the_struck_atom_Å": 3.38, "most_kinetic_energy_of_another_atom_eV": 11.9, "fs": 151, "steps": 118, "drift_in_energy_as_percent_of_the_kick": -0.7}, {"kick_eV": 42.8, "outcome": "damage (empty sites: 1 B and 1 N; atoms between sites or sharing one: 1 B and 1 N; atoms that are shifted, but keep their neighbours: 1 N)", "farthest_move_of_the_struck_atom_Å": 4.58, "most_kinetic_energy_of_another_atom_eV": 15.8, "stored_energy_eV": 18.34, "fs": 350, "steps": 168, "drift_in_energy_as_percent_of_the_kick": -0.8}], "course_of_the_weakest_damaging_kick_in_r²SCAN": {"kick_eV": 42.8, "columns": ["fs", "the struck atom's distance from its site, Å", "its kinetic energy, eV", "the cell's potential energy, eV"], "rows": [[2.04, 0.55, 37.74, 4.98], [3.29, 0.86, 33.48, 8.68], [4.62, 1.18, 31.29, 10.08], [6.97, 1.72, 27.9, 13.32], [10.51, 2.46, 22.96, 18.47], [15.06, 3.22, 5.0, 30.78], [22.73, 3.22, 1.35, 25.85], [34.48, 3.33, 1.24, 32.83], [50.63, 3.62, 0.55, 32.67], [77.72, 4.14, 0.38, 33.87], [113.78, 4.57, 0.79, 30.51], [172.07, 4.08, 0.03, 28.57], [257.78, 2.73, 0.33, 23.81]], "highest_potential_energy": {"eV": 34.73, "as_percent_of_the_kick": 81, "fs": 68.9, "the_struck_atom's_distance_from_its_site_Å": 3.98}, "most_kinetic_energy_of_another_atom": {"element": "N", "eV": 15.78, "fs": 18.1}, "closest_approaches_Å": {"B–B": 1.26, "B–N": 0.94, "N–N": 1.38}, "error_of_the_PAW_files_for_two_free_atoms_that_close_as_percent_of_the_kick": {"B–B": 0.0, "B–N": -0.1, "N–N": 0.1}}, "what_it_leaves_in_r²SCAN": {"kick_eV": 42.8, "the_struck_atom_ends": "between sites, 2.9 Å from its start", "empty_sites": [{"element": "B", "from_the_struck_atom's_site_Å": 0.0}, {"element": "N", "from_the_struck_atom's_site_Å": 4.1}], "atoms_out_of_place": 3, "those_atoms": [{"atom": "the struck B (number 0)", "moved_Å": 2.92, "nearest_site": "N", "from_that_site_Å": 1.23, "from_the_nearest_empty_site_or_its_periodic_image_Å": 1.23, "neighbours_Å": [["N", 1.42], ["B", 1.65], ["B", 1.69]]}, {"atom": "another N (number 162)", "moved_Å": 2.43, "nearest_site": "N", "from_that_site_Å": 1.62, "from_the_nearest_empty_site_or_its_periodic_image_Å": 2.43, "neighbours_Å": [["B", 1.41], ["B", 1.49], ["N", 1.51]]}, {"atom": "another N (number 163)", "moved_Å": 0.97, "nearest_site": "N", "from_that_site_Å": 0.97, "from_the_nearest_empty_site_or_its_periodic_image_Å": 2.0, "neighbours_Å": [["B", 1.42], ["B", 1.46], ["B", 1.48]], "note": "It keeps the neighbours that it started with."}], "atoms_that_took_a_like_atom's_site": 0, "stored_energy_eV": 18.34, "stored_as_percent_of_the_kick": 43}, "energies_by_method": {"about": "Single points in VASP, without spin, on the r²SCAN structures from the kick of 42.8 eV, each less the perfect cell's energy in the same method. They show how far the methods agree on the energies behind the threshold, and aren't thresholds themselves.", "potential_energy_of_its_highest_frame": {"r²SCAN": {"eV": 34.73}, "PBEsol": {"eV": 32.38, "percent_over_r²SCAN": -6.8}, "RPBE": {"eV": 32.57, "percent_over_r²SCAN": -6.2}, "HSE06": {"eV": 36.24, "percent_over_r²SCAN": 4.3}, "with_other_settings": {"r²SCAN on four k-points": {"eV": 34.78, "percent_over_r²SCAN": 0.1}}, "the_methods_agree_on_its_sign": true}, "energy_stored_in_the_relaxed_damage": {"r²SCAN": {"eV": 18.34}, "PBEsol": {"eV": 17.31, "percent_over_r²SCAN": -5.6}, "RPBE": {"eV": 17.28, "percent_over_r²SCAN": -5.8}, "HSE06": {"eV": 19.01, "percent_over_r²SCAN": 3.7}, "with_other_settings": {"r²SCAN on four k-points": {"eV": 18.37, "percent_over_r²SCAN": 0.2}}, "the_methods_agree_on_its_sign": true}, "spin": "In r²SCAN, from parallel moments on the atoms around the damage, spin lowers its energy by 0.03 eV (0%), with a net moment of 0.6 μB."}, "projectiles_from_r²SCAN's_threshold_for_any_damage": {"about": "The least energy with which each could hand a free atom of this element 41.0 eV, in one head-on collision. These aren't a real ion's thresholds: it loses energy on its way in and pushes on several atoms at once, but in a compound can hand on more by way of another element's atom.", "ions_eV": {"H": 131.0, "He": 52.0, "B": 41.0, "F": 44.3, "Ar": 61.2, "As": 93.0, "Xe": 146.0}, "electron_keV": 173.0}, "structures": {"about": "Lengths are in Å, positions are Cartesian, and atoms are counted from 0.", "primitive_cell": {"symbols": ["B", "B", "N", "N"], "cell": [[2.4985, 0.0, 0.0], [-1.2492, 2.1637, 0.0], [0.0, 0.0, 6.4979]], "positions": [[0.0, 1.4425, 1.6245], [1.2492, 0.7212, 4.8734], [0.0, 1.4425, 4.8734], [1.2492, 0.7212, 1.6245]]}, "struck_atom_of_the_primitive_cell": 0, "supercell_in_primitive_vectors": [[0, 0, 2], [5, 4, 1], [-1, 4, 1]], "struck_atom_of_the_supercell": {"number": 0, "starts_at": [0.0, 1.442, 1.624]}, "supercell_after_the_kick_of_42.8_eV": {"symbols": ["B", "B", "N", "N", "B", "B", "N", "N", "B", "B", "N", "N", "B", "B", "N", "N", "B", "B", "N", "N", "B", "B", "N", "N", "B", "B", "N", "N", "B", "B", "N", "N", "B", "B", "N", "N", "B", "B", "N", "N", "B", "B", "N", "N", "B", "B", "N", "N", "B", "B", "N", "N", "B", "B", "N", "N", "B", "B", "N", "N", "B", "B", "N", "N", "B", "B", "N", "N", "B", "B", "N", "N", "B", "B", "N", "N", "B", "B", "N", "N", "B", "B", "N", "N", "B", "B", "N", "N", "B", "B", "N", "N", "B", "B", "N", "N", "B", "B", "N", "N", "B", "B", "N", "N", "B", "B", "N", "N", "B", "B", "N", "N", "B", "B", "N", "N", "B", "B", "N", "N", "B", "B", "N", "N", "B", "B", "N", "N", "B", "B", "N", "N", "B", "B", "N", "N", "B", "B", "N", "N", "B", "B", "N", "N", "B", "B", "N", "N", "B", "B", "N", "N", "B", "B", "N", "N", "B", "B", "N", "N", "B", "B", "N", "N", "B", "B", "N", "N", "B", "B", "N", "N", "B", "B", "N", "N", "B", "B", "N", "N", "B", "B", "N", "N", "B", "B", "N", "N", "B", "B", "N", "N"], "cell": [[0.0, 0.0, 12.9958], [7.4954, 8.6549, 6.4979], [-7.4954, 8.6549, 6.4979]], "positions": [[-2.0, 1.39, 3.75], [1.3, 0.71, 5.1], [0.06, 1.43, 5.11], [1.2, 0.96, 1.72], [-0.04, 1.57, 8.23], [1.27, 0.7, 11.43], [0.02, 1.43, 11.41], [1.21, 0.84, 8.22], [-1.33, 3.74, 8.18], [0.02, 2.87, 11.39], [-1.23, 3.59, 11.36], [-0.07, 3.01, 8.18], [-1.27, 3.61, 14.51], [0.03, 2.87, 17.9], [-1.22, 3.59, 17.72], [0.03, 2.99, 14.56], [-2.6, 5.92, 8.16], [-1.23, 5.03, 11.33], [-2.48, 5.76, 11.35], [-1.35, 5.18, 8.14], [-2.52, 5.85, 14.53], [-1.22, 5.04, 17.79], [-2.48, 5.75, 17.77], [-1.27, 5.11, 14.53], [-3.86, 8.1, 8.17], [-2.48, 7.2, 11.34], [-3.72, 7.92, 11.41], [-2.61, 7.36, 8.13], [-3.78, 8.04, 14.63], [-2.48, 7.2, 17.82], [-3.73, 7.92, 17.87], [-2.53, 7.3, 14.58], [-5.07, 10.29, 8.17], [-3.72, 9.36, 11.42], [-4.96, 10.09, 11.51], [-3.82, 9.53, 8.15], [-5.04, 10.21, 14.67], [-3.73, 9.36, 17.88], [-4.98, 10.08, 17.91], [-3.79, 9.49, 14.65], [1.18, 3.72, 8.14], [2.52, 2.87, 11.38], [1.27, 3.59, 11.36], [2.43, 3.0, 8.14], [1.23, 3.72, 14.61], [2.53, 2.87, 17.96], [1.27, 3.59, 17.94], [2.49, 3.05, 14.65], [-0.1, 5.89, 8.08], [1.27, 5.03, 11.31], [0.02, 5.75, 11.3], [1.16, 5.16, 8.08], [-0.04, 5.87, 14.56], [1.27, 5.04, 17.88], [0.02, 5.76, 17.85], [1.21, 5.17, 14.59], [-1.35, 8.06, 8.05], [0.02, 7.19, 11.24], [-1.23, 7.92, 11.25], [-0.11, 7.33, 8.02], [-1.29, 8.05, 14.58], [0.02, 7.2, 17.82], [-1.23, 7.92, 17.82], [-0.04, 7.33, 14.56], [-2.57, 10.24, 8.1], [-1.23, 9.36, 11.22], [-2.47, 10.09, 11.33], [-1.33, 9.5, 8.03], [-2.55, 10.22, 14.63], [-1.23, 9.37, 17.81], [-2.48, 10.08, 17.85], [-1.31, 9.5, 14.6], [-3.82, 12.38, 14.62], [-2.48, 11.53, 17.87], [-3.73, 12.25, 17.88], [-2.57, 11.67, 14.63], [-3.77, 12.41, 21.15], [-2.47, 11.53, 24.34], [-3.72, 12.25, 24.4], [-2.54, 11.68, 21.12], [2.4, 5.88, 8.05], [3.77, 5.03, 11.4], [2.52, 5.75, 11.31], [3.66, 5.17, 8.08], [2.46, 5.9, 14.62], [3.77, 5.04, 17.89], [2.52, 5.76, 17.87], [3.72, 5.19, 14.67], [1.14, 8.05, 7.95], [2.51, 7.18, 11.33], [1.27, 7.91, 11.19], [2.38, 7.32, 7.97], [1.19, 8.08, 14.53], [2.52, 7.2, 17.84], [1.27, 7.92, 17.8], [2.46, 7.34, 14.59], [-0.08, 10.22, 7.97], [1.25, 9.36, 11.06], [0.01, 10.08, 11.1], [1.15, 9.49, 7.89], [-0.06, 10.23, 14.57], [1.27, 9.37, 17.77], [0.02, 10.09, 17.78], [1.17, 9.51, 14.47], [-1.32, 12.4, 14.65], [0.02, 11.53, 17.82], [-1.23, 12.25, 17.87], [-0.08, 11.69, 14.62], [-1.29, 12.39, 21.1], [0.02, 11.53, 24.17], [-1.23, 12.25, 24.29], [-0.05, 11.66, 21.01], [-2.6, 14.55, 14.65], [-1.23, 13.69, 17.96], [-2.48, 14.41, 17.99], [-1.34, 13.86, 14.72], [-2.53, 14.54, 21.21], [-1.23, 13.69, 24.35], [-2.48, 14.41, 24.39], [-1.28, 13.83, 21.17], [3.62, 8.04, 8.01], [5.0, 7.2, 11.6], [3.75, 7.91, 11.56], [4.86, 7.34, 8.19], [3.72, 8.0, 14.65], [5.02, 7.2, 17.89], [3.77, 7.92, 17.84], [4.97, 7.33, 14.75], [2.39, 10.21, 7.85], [3.38, 9.28, 11.89], [2.5, 10.06, 11.01], [3.62, 9.47, 7.84], [2.41, 10.3, 14.25], [3.77, 9.37, 17.83], [2.52, 10.09, 17.76], [3.77, 9.47, 14.52], [1.16, 12.44, 14.67], [2.52, 11.53, 17.79], [1.27, 12.25, 17.82], [2.4, 11.73, 14.63], [1.2, 12.38, 21.0], [2.52, 11.51, 24.05], [1.28, 12.24, 24.15], [2.43, 11.65, 20.9], [-0.12, 14.62, 14.8], [1.27, 13.69, 17.92], [0.03, 14.4, 18.03], [1.13, 13.9, 14.75], [-0.03, 14.54, 21.18], [1.27, 13.68, 24.27], [0.03, 14.4, 24.36], [1.21, 13.82, 21.09], [-1.45, 16.74, 15.06], [0.04, 15.83, 18.14], [-1.21, 16.55, 18.2], [-0.16, 16.08, 14.95], [-1.28, 16.71, 21.26], [0.02, 15.85, 24.42], [-1.23, 16.57, 24.42], [-0.04, 15.99, 21.24], [4.8, 10.2, 8.18], [6.38, 9.28, 11.42], [3.34, 9.92, 13.15], [5.79, 9.48, 8.97], [5.0, 10.26, 14.71], [6.27, 9.36, 17.9], [5.02, 10.08, 17.85], [6.21, 9.51, 14.77], [3.65, 12.43, 14.67], [5.02, 11.53, 17.84], [3.77, 12.25, 17.81], [4.92, 11.69, 14.7], [3.7, 12.36, 20.92], [5.05, 11.57, 23.82], [3.78, 12.24, 24.02], [4.94, 11.62, 20.93], [2.38, 14.62, 14.74], [3.77, 13.69, 17.85], [2.52, 14.41, 17.92], [3.64, 13.88, 14.7], [2.46, 14.53, 21.08], [3.77, 13.68, 24.22], [2.52, 14.4, 24.31], [3.71, 13.8, 21.0], [1.07, 16.84, 14.82], [2.53, 15.85, 17.97], [1.28, 16.57, 18.09], [2.36, 16.08, 14.75], [1.22, 16.7, 21.21], [2.52, 15.85, 24.38], [1.27, 16.57, 24.43], [2.46, 15.98, 21.16]]}}, "run_times": ["r²SCAN+rVV10 relaxation of the crystal's own cell in VASP (4 atoms): 203 s on 16 vCPUs (Intel Xeon).", "r²SCAN relaxation in VASP (192 atoms): 272 s on 32 vCPUs (Intel Xeon).", "a leg of a r²SCAN trajectory in VASP, 16 runs (192 atoms): 438 to 3,668 s each on 32 vCPUs (AMD EPYC, Intel Xeon).", "r²SCAN relaxation after a trajectory, in VASP (192 atoms): 358 s on 32 vCPUs (AMD EPYC).", "single points in VASP (r²SCAN, PBEsol, RPBE), 3 runs (192 atoms): 157 to 344 s each on 32 vCPUs (AMD EPYC, Intel Xeon).", "single point in VASP (r²SCAN), 4 runs (192 atoms): 201 to 555 s each on 32 vCPUs (AMD EPYC).", "single points in VASP (r²SCAN, HSE06), 3 runs (192 atoms): 625 to 2,251 s each on 32 vCPUs (AMD EPYC, Intel Xeon).", "r²SCAN single point in VASP, with Bader's charges by critic2 (192 atoms): 228 s on 32 vCPUs (AMD EPYC)."]}